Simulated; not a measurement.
{"material": "amorphous SiO₂/largely crystalline HfO₂ with an oxide layer of 75% Ta and 25% Mo", "family": "dipole layers between amorphous silica and largely crystalline hafnia", "design": {"dopant": "Mo", "codopant": "Ta", "share": 75}, "added_cations_1e14_per_cm2": {"Mo": 1.81, "Ta": 5.44}, "method": "Learned potentials made this structure. NEP89 quenched the two films, and PET-MAD relaxed them, and then, with every mass set to 25 u, melted the middle of the stack at 5000 K, held it at 3200 K for 4.5 ps, cooled it to 1400 K in 9 ps and then to 100 K, and relaxed it. r²SCAN at 500 eV (PAW, Γ point, dipole correction) then relaxed it for up to 12 steps, towards 0.12 eV/Å. Atoms tagged 0 stayed where the potentials put them, and those tagged 2 moved as one body. The undoped stacks' and crystalline oxides' values were calculated beforehand in the DFT code, with the same PAW files. A threshold shift is the vacuum step of a blank, which is the same stack with a layer of HfO₂, less this stack's.", "check_against_measurements": "This method missed its check: for six elements, differences between mean shifts were 0.32 V off, where 0.25 was allowed and predicting no change gives 0.44. That supports a large change's direction, and not its size. The other quantities are unchecked. No measured shift was compared for Mo.", "limits": "There is no silicon channel, gate metal or fixed charge, and the layer was put at the interface by hand. The potentials have no explicit long-range electrostatics. PET-MAD's energies favour large dipoles more than r²SCAN's do, so it probably exaggerates differences between layers. The slab's free faces can set its gap. The melt's height is fixed by an assumed volume for each oxide, which the added thickness mostly repeats.", "note": "This is one small glass. Its step scatters from glass to glass by 0.6 to 1.2 V, depending on the layer, so only the mean of many is a prediction. A state's shares are as the DFT code divides it among the atoms, and another division would give other shares.", "zero_of_the_shifts": "The blank only adds HfO₂ to HfO₂, which should shift nothing, yet its vacuum step lies 0.26 ± 0.05 V from that of the stack with no layer, for an unknown cause. So the zero of these shifts is unsure by about that much, and those from the blank were mostly more negative than the measured ones.", "threshold_shift_of_all_cells_V": {"mean": -0.332, "standard_error": 0.071, "cells": 123, "mean_from_the_stack_with_no_layer": -0.061}, "r2SCAN": {"vacuum_step_hafnia_less_silica_eV": -1.591, "slab_gap_eV": 1.946, "highest_filled_state_shares": {"Si": 0.0, "O": 0.94, "Hf": 0.01, "Ta": 0.05, "Mo": 0.0}, "lowest_empty_state_shares": {"Si": 0.0, "O": 0.36, "Hf": 0.04, "Ta": 0.02, "Mo": 0.59}, "threshold_shift_V": -0.25, "largest_force_left_eV_per_angstrom": 0.113, "dopants": {"Mo": {"effective_coordination_number": 4.91, "oxygen_bond_angstrom": 1.865, "share_of_its_oxygens_on_Si": 0.18, "share_of_its_oxygens_on_Hf": 0.45}, "Ta": {"effective_coordination_number": 4.85, "oxygen_bond_angstrom": 1.928, "share_of_its_oxygens_on_Si": 0.19, "share_of_its_oxygens_on_Hf": 0.59}}, "Si_O_Si_bridges": 43, "oxygens_on_one_Si": 10, "O_O_bonds": 0}, "structure_from_the_learned_potentials": {"cell_angstrom": [10.5, 10.5, 30.0], "elements": "Si O O O O Si Si O O O Si O Si O O Si Si O Si Si O O O O O O O Si O O Si O O O O O O O Si O Si Si O O Si O Si O O O O Si O O O O Si O O O Si O O Si O O Si O O Si Si Si O O O O Hf O O Hf Hf O O O O O Hf O O O O O Hf O O O Hf O O O O O O Hf O O Hf Hf Hf O O O O O Hf O O Hf Hf Hf O O Hf O O Hf O O O O Hf Hf O O Hf O Hf O Hf Hf O Hf Hf O O O O O Ta Ta Ta O O O Ta O O O O O Ta O O O Mo Ta O O O O O O Mo", "tags": "11111010010010001101010101001101001111001001101010010010000111100101101111211121121112111212112221221111212212122111111222222121212211222212222211111111111111111111111111111", "positions_angstrom": [[7.352, 3.92, 11.999], [5.489, 10.433, 19.293], [1.187, 9.072, 11.926], [7.837, 5.436, 12.246], [5.819, 6.672, 11.193], [1.683, 9.349, 5.864], [9.237, 6.708, 9.579], [3.358, 4.165, 8.46], [4.925, 0.256, 5.622], [8.276, 7.566, 10.557], [9.61, 0.079, 6.048], [5.833, 0.377, 8.088], [3.48, 1.777, 11.421], [0.012, 7.313, 8.74], [5.95, 8.423, 5.292], [5.747, 9.278, 8.358], [8.44, 2.524, 9.879], [3.176, 3.155, 12.22], [7.364, 8.308, 6.136], [5.618, 3.757, 14.142], [2.105, 6.207, 7.708], [0.598, 3.917, 12.215], [8.967, 1.576, 5.87], [8.322, 2.77, 12.672], [4.511, 8.769, 7.413], [5.284, 8.792, 9.831], [7.072, 8.589, 7.72], [4.584, 9.181, 5.819], [9.979, 3.069, 10.048], [2.128, 0.969, 11.698], [1.116, 0.447, 8.169], [4.66, 1.055, 12.273], [8.209, 4.13, 6.561], [3.106, 8.949, 5.141], [4.254, 5.866, 17.843], [1.987, 7.68, 14.007], [8.123, 1.163, 10.694], [7.335, 7.866, 12.97], [8.014, 2.541, 6.792], [8.266, 6.064, 8.461], [7.335, 6.886, 11.724], [0.682, 6.831, 7.336], [0.907, 7.991, 6.258], [10.137, 0.693, 12.101], [4.584, 7.536, 10.631], [1.533, 2.036, 8.154], [8.589, 1.177, 12.264], [8.243, 2.182, 8.364], [1.609, 4.854, 10.038], [2.145, 10.183, 7.176], [6.48, 2.259, 6.385], [0.886, 0.053, 11.314], [10.131, 0.107, 7.606], [10.202, 5.732, 6.68], [4.279, 4.204, 15.021], [7.892, 6.78, 5.967], [8.597, 5.654, 6.911], [3.987, 2.076, 7.194], [8.492, 9.428, 5.729], [9.81, 5.613, 10.597], [1.961, 3.783, 13.061], [3.676, 6.549, 9.726], [7.392, 3.656, 10.395], [5.31, 1.259, 6.826], [0.48, 10.253, 5.17], [3.637, 1.968, 9.822], [3.064, 2.584, 8.392], [0.953, 10.43, 9.698], [3.652, 8.072, 11.852], [2.675, 5.5, 9.027], [2.484, 8.688, 12.8], [0.245, 4.333, 10.707], [1.56, 3.126, 14.476], [3.62, 1.091, 15.722], [2.06, 9.318, 23.045], [6.803, 4.655, 14.718], [4.401, 2.721, 16.444], [4.319, 8.105, 20.6], [9.058, 9.318, 23.044], [2.101, 1.468, 20.747], [1.906, 6.654, 20.757], [3.81, 8.992, 24.858], [3.763, 0.16, 21.218], [4.373, 6.983, 15.368], [1.898, 5.217, 19.298], [2.056, 1.345, 22.844], [0.358, 9.364, 19.581], [9.146, 8.107, 19.122], [6.971, 7.264, 15.788], [5.559, 4.066, 23.044], [7.346, 8.017, 20.999], [9.06, 4.07, 23.047], [5.494, 1.382, 20.749], [8.892, 2.865, 19.021], [3.809, 1.299, 24.798], [0.308, 6.551, 24.808], [3.811, 10.431, 23.327], [8.839, 5.306, 19.255], [7.309, 6.55, 24.803], [2.06, 4.07, 23.042], [0.509, 3.561, 17.388], [6.728, 5.43, 17.393], [3.825, 2.655, 20.448], [5.793, 6.6, 20.711], [0.312, 3.74, 24.857], [7.388, 5.508, 21.342], [5.559, 7.846, 24.434], [0.308, 10.433, 23.328], [7.522, 9.123, 14.38], [7.308, 3.74, 24.859], [0.232, 5.403, 21.158], [0.308, 8.994, 24.857], [9.057, 1.346, 22.847], [3.805, 5.563, 21.1], [7.382, 9.352, 19.428], [2.601, 5.273, 13.283], [0.454, 2.654, 20.434], [8.995, 6.738, 20.739], [8.948, 1.587, 20.647], [9.058, 7.846, 24.434], [9.06, 6.597, 22.85], [3.81, 6.55, 24.806], [5.558, 2.594, 24.433], [5.557, 1.345, 22.847], [0.309, 1.3, 24.8], [3.782, 4.436, 19.238], [7.307, 8.991, 24.858], [2.199, 0.153, 19.224], [5.557, 6.593, 22.85], [0.26, 7.909, 21.024], [9.059, 2.595, 24.433], [2.058, 7.847, 24.438], [9.508, 4.742, 14.862], [7.286, 0.25, 21.189], [0.31, 5.185, 23.335], [5.56, 9.316, 23.042], [3.81, 5.184, 23.332], [7.31, 1.299, 24.804], [0.053, 4.204, 19.187], [7.31, 5.182, 23.332], [2.058, 6.597, 22.853], [2.059, 2.595, 24.43], [7.31, 10.433, 23.33], [3.809, 3.741, 24.858], [5.658, 9.758, 14.809], [7.795, 0.199, 13.229], [3.091, 9.892, 13.669], [9.315, 8.871, 15.126], [8.069, 5.514, 15.89], [10.465, 3.254, 15.606], [5.465, 7.099, 17.166], [9.632, 1.735, 15.451], [5.656, 2.19, 14.645], [6.039, 2.795, 17.749], [4.525, 0.513, 14.164], [4.301, 8.647, 17.662], [2.113, 8.147, 19.38], [7.693, 9.397, 17.37], [6.3, 7.555, 18.846], [1.89, 5.782, 16.084], [3.732, 9.324, 19.328], [0.389, 0.223, 21.203], [3.208, 3.147, 17.863], [7.01, 2.625, 20.307], [2.848, 6.271, 14.806], [9.312, 8.5, 16.959], [8.363, 3.889, 16.965], [5.86, 4.772, 19.548], [9.39, 6.614, 16.802], [5.813, 3.79, 12.54], [0.346, 9.316, 17.552], [9.08, 0.111, 19.397], [7.293, 3.865, 18.558]]}, "structure_after_r2SCAN": {"cell_angstrom": [10.5, 10.5, 30.0], "elements": "Si O O O O Si Si O O O Si O Si O O Si Si O Si Si O O O O O O O Si O O Si O O O O O O O Si O Si Si O O Si O Si O O O O Si O O O O Si O O O Si O O Si O O Si O O Si Si Si O O O O Hf O O Hf Hf O O O O O Hf O O O O O Hf O O O Hf O O O O O O Hf O O Hf Hf Hf O O O O O Hf O O Hf Hf Hf O O Hf O O Hf O O O O Hf Hf O O Hf O Hf O Hf Hf O Hf Hf O O O O O Ta Ta Ta O O O Ta O O O O O Ta O O O Mo Ta O O O O O O Mo", "tags": "11111010010010001101010101001101001111001001101010010010000111100101101111211121121112111212112221221111212212122111111222222121212211222212222211111111111111111111111111111", "positions_angstrom": [[7.439, 4.023, 12.0], [5.847, 10.597, 19.395], [1.298, 9.174, 12.048], [7.918, 5.54, 12.256], [5.861, 6.729, 11.243], [1.683, 9.349, 5.864], [9.234, 6.723, 9.571], [3.358, 4.165, 8.46], [4.925, 0.256, 5.622], [8.302, 7.623, 10.537], [9.61, 0.079, 6.048], [5.833, 0.377, 8.088], [3.555, 1.892, 11.437], [0.012, 7.313, 8.74], [5.95, 8.423, 5.292], [5.747, 9.278, 8.358], [8.467, 2.568, 9.874], [3.187, 3.28, 12.18], [7.364, 8.308, 6.136], [5.826, 3.949, 14.228], [2.105, 6.207, 7.708], [0.656, 4.074, 12.264], [8.967, 1.576, 5.87], [8.421, 2.881, 12.668], [4.511, 8.769, 7.413], [5.288, 8.795, 9.83], [7.072, 8.589, 7.72], [4.584, 9.181, 5.819], [10.005, 3.11, 10.08], [2.256, 1.007, 11.722], [1.116, 0.447, 8.169], [4.78, 1.274, 12.316], [8.209, 4.13, 6.561], [3.106, 8.949, 5.141], [4.593, 6.004, 17.894], [2.223, 7.794, 14.114], [8.173, 1.225, 10.724], [7.431, 7.982, 12.975], [8.014, 2.541, 6.792], [8.266, 6.064, 8.461], [7.385, 6.98, 11.74], [0.682, 6.831, 7.336], [0.907, 7.991, 6.258], [10.248, 0.81, 12.083], [4.607, 7.539, 10.639], [1.533, 2.036, 8.154], [8.703, 1.288, 12.268], [8.243, 2.182, 8.364], [1.613, 4.874, 10.038], [2.145, 10.183, 7.176], [6.48, 2.259, 6.385], [0.995, 0.116, 11.339], [10.131, 0.107, 7.606], [10.202, 5.732, 6.68], [4.452, 4.385, 15.082], [7.892, 6.78, 5.967], [8.597, 5.654, 6.911], [3.987, 2.076, 7.194], [8.492, 9.428, 5.729], [9.812, 5.643, 10.596], [2.042, 3.958, 13.084], [3.702, 6.533, 9.745], [7.428, 3.71, 10.405], [5.31, 1.259, 6.826], [0.48, 10.253, 5.17], [3.674, 2.011, 9.825], [3.064, 2.584, 8.392], [1.018, 10.442, 9.718], [3.701, 8.109, 11.859], [2.675, 5.5, 9.027], [2.634, 8.789, 12.871], [0.264, 4.384, 10.739], [1.668, 3.303, 14.51], [3.8, 1.305, 15.74], [2.455, 9.539, 23.121], [6.982, 4.857, 14.844], [4.639, 2.893, 16.499], [4.557, 8.231, 20.71], [9.453, 9.539, 23.12], [2.478, 1.655, 20.822], [2.321, 6.885, 20.818], [4.205, 9.213, 24.934], [4.138, 0.337, 21.292], [4.628, 7.1, 15.451], [2.297, 5.417, 19.386], [2.45, 1.567, 22.92], [0.718, 9.558, 19.602], [9.502, 8.308, 19.17], [7.222, 7.486, 15.831], [5.954, 4.288, 23.12], [7.724, 8.217, 21.073], [9.455, 4.291, 23.123], [5.868, 1.558, 20.832], [9.268, 3.085, 19.096], [4.204, 1.52, 24.874], [0.703, 6.772, 24.884], [4.206, 10.652, 23.403], [9.252, 5.516, 19.305], [7.704, 6.771, 24.879], [2.455, 4.291, 23.118], [0.864, 3.723, 17.455], [7.119, 5.68, 17.507], [4.213, 2.829, 20.544], [6.174, 6.786, 20.793], [0.707, 3.961, 24.933], [7.782, 5.71, 21.408], [5.954, 8.067, 24.51], [0.703, 10.654, 23.404], [7.675, 9.235, 14.396], [7.703, 3.961, 24.935], [0.633, 5.625, 21.235], [0.703, 9.215, 24.933], [9.452, 1.567, 22.923], [4.193, 5.723, 21.194], [7.747, 9.541, 19.506], [2.765, 5.41, 13.318], [0.85, 2.85, 20.497], [9.394, 6.934, 20.796], [9.348, 1.781, 20.705], [9.453, 8.067, 24.51], [9.455, 6.818, 22.926], [4.205, 6.771, 24.882], [5.953, 2.816, 24.509], [5.952, 1.566, 22.923], [0.704, 1.521, 24.876], [4.162, 4.607, 19.346], [7.702, 9.212, 24.934], [2.585, 0.339, 19.295], [5.952, 6.814, 22.926], [0.648, 8.124, 21.07], [9.454, 2.816, 24.509], [2.453, 8.068, 24.514], [9.732, 4.925, 14.872], [7.68, 0.471, 21.26], [0.704, 5.406, 23.411], [5.955, 9.538, 23.118], [4.205, 5.405, 23.408], [7.705, 1.52, 24.88], [0.451, 4.403, 19.245], [7.705, 5.403, 23.408], [2.453, 6.818, 22.929], [2.454, 2.816, 24.506], [7.705, 10.654, 23.406], [4.204, 3.962, 24.934], [5.87, 9.971, 14.889], [7.935, 0.321, 13.263], [3.344, 9.987, 13.678], [9.498, 9.125, 15.14], [8.352, 5.728, 15.918], [10.632, 3.431, 15.731], [5.764, 7.274, 17.248], [9.827, 1.904, 15.564], [5.872, 2.378, 14.717], [6.397, 3.054, 17.752], [4.705, 0.684, 14.198], [4.64, 8.83, 17.739], [2.448, 8.338, 19.382], [7.994, 9.607, 17.465], [6.59, 7.76, 18.951], [2.162, 5.886, 16.158], [4.082, 9.496, 19.421], [0.768, 0.418, 21.258], [3.564, 3.274, 18.009], [7.344, 2.812, 20.289], [3.11, 6.367, 14.872], [9.602, 8.746, 16.966], [8.728, 4.111, 17.001], [6.216, 4.972, 19.639], [9.677, 6.858, 16.779], [5.93, 3.958, 12.625], [0.648, 9.543, 17.562], [9.454, 0.324, 19.453], [7.64, 4.05, 18.616]]}, "run_times": ["melt and quench of 2 cells with the learned potential PET-MAD, 64 runs (173 atoms): 2,261 to 5,002 s each on 4 vCPUs (AMD EPYC, Intel Xeon).", "r²SCAN relaxation, 128 runs (173 atoms): 143 to 1,154 s each on 16 vCPUs (AMD EPYC, Intel Xeon).", "HSE06 single point, 4 runs (173 atoms): 465 to 1,065 s each on 16 vCPUs (AMD EPYC, Intel Xeon)."]}